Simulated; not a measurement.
{"formula": "Sr4GeP", "space_group": "P4/mmm", "property": "optical response and colour of a metal", "method": {"name": "r²SCAN", "program": "dft", "known_error": "In our tests on 21 metals, its reflectance near 633 nm missed the measured one by 4 percentage points in the median, but by 19 to 28 in copper, TiN and AuAl₂, and in an earlier test by 38 in VN."}, "notes": ["The spectrum is that of independent particles, without local fields or spin–orbit coupling. The free electrons' damping isn't calculated, but taken as 0.1 eV. The transitions between bands are smeared by 0.1 eV, and their lifetimes, which would smooth peaks and dips, are left out.", "A reflectance is a flat surface's at normal incidence, and the colour is that of its mirror reflection in daylight. They and ε are means over polarisations. The film is free-standing and has that mean ε, and the sunlight is AM1.5G. The sphere is far smaller than the wavelength, and a value for a range is a mean over photon energy.", "These are the figures of the magnetic order that is given, and can change much with that order. The plasma energy and colour can be far off if the moments are false.", "The lowest plasmon is taken as the first energy at which ε₁ rises through zero with an ε₂ under 2, or under 5 if that zero is sharp. The strongest peak of energy loss can lie far higher."], "caution": "The crystal's structure or ground state is in some doubt; see the notes after the results.", "structure": {"cell": {"a": 5.268, "c": 7.436}, "sites": [["Sr", "4i", 0, 0.5, 0.2538], ["Ge", "1a", 0, 0, 0], ["P", "1d", 0.5, 0.5, 0.5]], "relaxed_in": "r²SCAN", "starting_structure": "a calculated one from the Alexandria database"}, "values": {"unscreened_plasma_energy_of_free_electrons_eV": 2.3, "least_unscreened_plasma_energy_over_polarisations_eV": 2.22, "polarisation_of_plasmon_and_onset": "none, as they are those of the mean ε", "lowest_plasmon_eV": 0.82, "interband_onset_eV": null, "width_of_clear_window_above_plasmon_eV": 0.41, "reflectance_percent": {"450 nm": 31, "550 nm": 28, "633 nm": 30, "650 nm": 29}, "permittivity_at_633_nm": {"ε1": 8.6, "ε2": 5.7}, "interband_ε2": {"0.5 eV": 3.4, "0.75 eV": 0.83, "1 eV": 0.49, "1.25 eV": 1.1, "1.5 eV": 2.4, "2 eV": 5.8, "3 eV": 9.1, "5 eV": 6.0}, "colour_CIELAB": {"L*": 61, "a*": 3, "b*": -3, "C*": 4}, "sunlight_absorbed_by_an_opaque_piece_percent": 71, "daylight_through_a_10_nm_film_percent": 53, "width_of_hyperbolic_range_eV": 0.0, "absorption_of_a_small_sphere_in_water_um2_per_um3": {"400 to 700 nm": 9.7, "700 to 1350 nm": 2.6}, "mean_interband_ε2_from_800_to_2500_nm": 1.3}, "ground_state": {"method": "r²SCAN", "program": "dft", "energy_above_hull_meV_per_atom": 25, "magnetic_order": "ferromagnetic", "kind_of_order_is_decided_in_this_method": false}, "notes_on_the_results": {"notes": ["The free electrons' plasma energy is 2.30 eV (2.2 across c and 2.4 along c). With the transitions between bands, the lowest plasmon lies at 0.82 eV, where the mean ε₁ rises through zero and ε₂, with the free electrons' part, is 1.6. By axis, the lowest plasmons are: 0.80 eV across c and 0.85 eV along c.", "Up to 8 eV, the mean ε₂ of the transitions between bands has a local peak of 11 at 3.3 eV. It is already over 1 at 0.3 eV, the lowest energy that is looked at, so no onset is given. But it falls under 1 higher up. Counting only energies below 5 eV, it stays there longest from 0.70 eV, and that stretch ends at 1.23 eV. It stays under 1 from the plasmon up to 1.23 eV, which is a clear window of 0.41 eV.", "At 633 nm, depending on the polarisation, it reflects 31% across c and 27% along c, a contrast of 3 points by the unrounded values.", "Between 0.5 and 5 eV, a small sphere of it in water absorbs with its most prominent peak at 0.71 eV, where its cross-section for each volume is 30 μm² per μm³ and ε is −3.8 + 2.0i for the polarisation that absorbs most. By 5 eV that cross-section has risen further, to 67. The sphere's plasmon needs ε₁ near −3.5 and a small ε₂.", "From 3.76 eV to 4.71 eV, ε₁ is negative for one polarisation and positive for another, and that is the widest of several such stretches. But to count as hyperbolic it has to be larger in size than ε₂ in both, and no such range is 0.05 eV wide. Within that stretch it comes nearest at 4.32 eV, where ε is 1.3 + 6.0i across c and −1.2 + 5.2i along c.", "The remaining notes are on the crystal's structure and ground state.", "The magnetic order is undecided, since a rougher run with opposed spins, which are slight within the atomic spheres, ended near or below parallel spins and wasn't followed up. DFT often gives a metal weak moments that the real one lacks, so this one's may not be real."]}, "run_times": {"this_property": ["r²SCAN single point with independent-particle optics (6 atoms, 490 k-points, 245-point k-mesh for the optics, 107 bands, k·p interpolation between the k-points, spin-polarised): 90 s on 4 vCPUs (AMD EPYC)."]}}